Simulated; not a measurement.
{"formula": "YbBO3", "space_group": "R-3c", "property": "magnetic ordering temperature, exchange couplings and magnons", "method": {"name": "r²SCAN fit to collinear orders' energies, with a classical Monte Carlo", "program": "The DFT code and UppASD 6.0.2", "known_error": "Our tests had too few crystals with such spins to give its error."}, "notes": ["These values belong to the calculated collinear order, which may well not be the real one, and another order would have others.", "The couplings are from the energies of collinear orders, with the relaxed crystal held. 12 runs were made, in cells of up to 20 atoms. The k-meshes have 80 to 196 points. The order's distortion, which is averaged out of the structure, is left out of these runs too. It lowers the calculated order, so the model can understate that order's stability and its ordering temperature.", "The Curie–Weiss temperature is much rougher than an ordering temperature, and can have the wrong sign where couplings compete.", "With the same couplings, quantum spins S would have mean-field and Curie–Weiss temperatures (S + 1)/S times as large as these classical ones.", "The remaining notes are on the crystal's structure and ground state.", "The measured crystal that matches it was made under high pressure, and may be only metastable at normal pressure.", "A real form can lie above another if it is made at high pressure or temperature. DFT can also misrank two forms, as r²SCAN puts rutile above anatase, and hcp Co above bcc.", "r²SCAN binds trivalent Yb too weakly, by about 0.6 eV for each Yb atom beyond its usual error, and divalent YbCl₂ by 0.4, in our tests against measurement. It also puts Yb's filled 4f levels too high, which narrows the gap of a compound of divalent Yb or closes it.", "Beside the open 4f shell of trivalent Ce, Eu or Yb, the gap in r²SCAN usually opens at the 4f levels, and was 4 to 8 times too narrow in our tests on five oxides.", "r²SCAN can choose the wrong magnetic order, or give one to a crystal that really has none."], "caution": "Some of these results are doubtful; see the notes after them.", "structure": {"cell": {"a": 4.924, "c": 16.302}, "sites": [["Yb", "6b", 0, 0, 0], ["B", "6a", 0, 0, 0.25], ["O", "18e", 0.2798, 0, 0.25]], "relaxed_in": "r²SCAN", "starting_structure": "a measured one from the Crystallography Open Database"}, "values": {"curie_temperature_K": null}, "ground_state": {"method": "r²SCAN", "program": "dft", "energy_above_hull_meV_per_atom": 35, "magnetic_order": "ferromagnetic", "kind_of_order_is_decided_in_this_method": false}, "notes_on_the_results": {"notes": ["The fit is too poor for any of the figures below to be given as a value. Such a misfit comes from couplings of more than two spins, from orbitals that are filled differently in different orders, or from longer couplings than could be fitted.", "They are fitted to E = −Σ J e·e over pairs of unit vectors, so a positive J favours parallel spins. There are 5 couplings, out to 7.9 Å, which take in those of longer bonds. Of the couplings, 3 are too small to tell from none, and taken as none. The fit misses the energies by 5.3 meV per spin, where those energies span 39 meV per spin. The spins are Yb 1.0 μB, by the orders' net moments. Spin–orbit coupling is left out, and the functional describes the f moments of Yb badly, so what follows may be far from the truth.", "The chief couplings in meV, each with the first atom's number of such neighbours: Yb–Yb +5.25 (6 at 3.93 Å), −3.54 (6 at 4.92 Å).", "All of one atom's couplings add up to: Yb +10.2 meV.", "Cooled in UppASD, the model ends in a spiral or canted state, 4.1 meV per spin below this order. That gain is 44.3% of the cooled state's energy. In that state the Yb–Yb pairs at 3.93 Å that are parallel in this order have a mean cosine of +0.49, and the Yb–Yb pairs at 4.92 Å that are parallel in this order have a mean cosine of −0.14. The gain is under twice what the fit misses its own energies by, so it doesn't show which state is really lower.", "In a classical Monte Carlo (UppASD) the cooled state orders at 23 K, against 71 K in mean field. That state isn't the collinear order that was calculated. In one direction the order has next to no stiffness, so the Monte Carlo's figure depends much on the shape of the sample that was simulated, and isn't given as a value. The Curie–Weiss temperature is +40 K.", "The remaining notes are on the crystal's structure and ground state.", "The crystal lies 35 meV per atom above another structure of this formula, one built by analogy with a form of ErBO₃, in space group C2/c.", "The magnetic order is undecided, since the lowest states are too close to rank with confidence.", "A distortion to a lower symmetry strains the crystal by up to 0.8% and shifts atoms by up to 0.02 Å, which is averaged out in the structure that is given."]}, "run_times": {"this_property": ["r²SCAN single point, 4 runs (spin-polarised): from 28 s (10 atoms, 196 k-points) to 54 s (20 atoms, 100 k-points) on 4 vCPUs (AMD EPYC), summing to 2.7 min.", "r²SCAN single point, 8 runs (20 atoms, spin-polarised): from 45 s (100 k-points) to 9.7 min (80 k-points) on 16 vCPUs, summing to 25 min.", "UppASD, classical Heisenberg Monte Carlo temperature scan with the model's ground state (2 spins and 12 couplings per cell, supercells of some thousands of spins): 39 s on 16 vCPUs (AMD EPYC).", "Together these used 7.1 vCPU-hours."]}}